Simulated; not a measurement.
{"formula": "BaFe3Ge2", "space_group": "P6_3/mmc", "property": "plasma frequency and Fermi velocity", "method": {"name": "r²SCAN", "program": "The DFT code and BoltzTraP2 26.3.1", "known_error": "In our tests on 28 metals, its plasma frequencies missed the measured ones by 13% in the median and were mostly too high, most of all in the magnets Fe and FeSn, at 1.7 and 2.6 times the measured."}, "notes": ["BoltzTraP2 interpolated the bands from 312 irreducible k-points. The sums over the Fermi surface are at 300 K, without spin–orbit coupling. The plasma frequency is Drude's, unscreened. All electrons are taken to have one mean free path λ, which isn't calculated. Correlations that make electrons heavier are left out.", "These are the figures of the magnetic order that is given, and can change much with that order.", "The remaining notes are on the crystal's structure and ground state.", "r²SCAN puts the magnetic metals Cr, Fe and Co too low in energy beside many of their compounds, so one that has been made can seem unstable, most of all where that element is among its competing phases.", "r²SCAN can give a metal moments that are too large, or that the real one lacks, and can choose the wrong order."], "structure": {"cell": {"a": 4.084, "c": 15.795}, "sites": [["Ba", "2b", 0, 0, 0.25], ["Fe", "2a", 0, 0, 0], ["Fe", "4f", "1/3", "2/3", 0.0576], ["Ge", "4f", "1/3", "2/3", 0.5993]], "relaxed_in": "r²SCAN", "starting_structure": "a calculated one from the Alexandria database"}, "values": {"plasma_frequency_eV": 3.32, "rms_fermi_velocity_1e5_m_per_s": 3.56, "resistivity_times_mean_free_path_1e-16_ohm_m2": 18.5, "lowest_plasma_frequency_eV": 1.22, "highest_plasma_frequency_eV": 3.97, "resistivity_times_mean_free_path_along_best_axis_1e-16_ohm_m2": 13.3, "resistivity_times_mean_free_path_along_worst_axis_1e-16_ohm_m2": 90.6}, "ground_state": {"method": "r²SCAN", "program": "dft", "energy_above_hull_meV_per_atom": 105, "magnetic_order": "antiferromagnetic"}, "notes_on_the_results": {"notes": ["The plasma frequency is 3.97 eV in the ab plane and 1.22 along c, with a root mean square of 3.32. On their own k-mesh, these sums have 0.63 states per eV and atom at the Fermi level.", "The resistivity times λ is 13.3 × 10⁻¹⁶ Ω m² in the ab plane and 90.6 along c, with a harmonic mean of 18.5."]}, "run_times": {"this_property": ["r²SCAN single point with band energies, 5 runs (12 atoms, 576 k-points, spin-polarised): from 17 s (bands at 50 k-points) to 48 s (bands at 320 k-points) on 16 vCPUs (AMD EPYC), summing to 2.9 min.", "BoltzTraP2, band interpolation and Boltzmann transport, 3 runs (12 atoms, 20 bands): from 6 s (50 irreducible k-points) to 11 s (312 irreducible k-points) on 4 vCPUs (AMD EPYC), summing to 23 s.", "Together these used 48 vCPU-minutes."]}}